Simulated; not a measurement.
{"formula": "TiNbP2", "space_group": "P-3m1", "property": "Bader charges", "method": {"name": "r²SCAN, with Bader's analysis of the density", "program": "our DFT code", "known_error": "In our tests on over 100 crystals, our DFT code's and VASP's mean charges of an element differed by 0.01 e in the median, and by about 0.3 e at most, in perchlorates, where our DFT code's match a calculation with all the electrons."}, "notes": ["A Bader charge is not an oxidation state: in a salt it's usually smaller, and in an alloy it also counts how the atoms share the space.", "Our own script averages the atoms' charges, and gives any maximum of the density on a bond between two like atoms of a non-metal or metalloid to those atoms.", "Electrons between the atoms, as in an electride, count as an atom's unless the density has a maximum there."], "caution": "The crystal's structure or ground state is in some doubt; see the notes after the results.", "structure": {"cell": {"a": 3.422, "c": 6.297}, "sites": [["Ti", "1a", 0, 0, 0], ["Nb", "1b", 0, 0, 0.5], ["P", "2d", "1/3", "2/3", 0.2447]], "relaxed_in": "r²SCAN", "starting_structure": "a calculated one from the Alexandria database"}, "values": {"mean_charges_e": {"Ti": 1.49, "Nb": 1.36, "P": -1.43}, "mean_basin_volumes_Å3": {"Ti": 9.7, "Nb": 13.5, "P": 20.4}}, "ground_state": {"method": "r²SCAN", "program": "our DFT code", "energy_above_hull_meV_per_atom": 99, "magnetic_order": "antiferromagnetic", "kind_of_order_is_decided_in_this_method": false}, "notes_on_the_results": {"notes": ["The remaining notes are on the crystal's structure and ground state.", "The magnetic order is undecided, since the lowest states are too close to rank with confidence. Only some starts reach its moments, and DFT often gives such a metal moments that the real one lacks, so this one's may not be real."]}, "run_times": {"this_property": ["Our DFT code, r²SCAN single point with Bader charges (8 atoms, 2,178 k-points, spin-polarised): 21 s on 16 vCPUs (AMD EPYC)."]}}